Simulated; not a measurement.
{"formula": "Mg4Pt7Ge6", "space_group": "Im-3m", "property": "relaxed structure and formation energy", "method": {"name": "r²SCAN", "program": "our DFT code", "known_error": "On alloys and other crystals with few anions or none in our tests, it missed measured formation enthalpies by 0.05 eV per atom and volumes by 1.5% on average. Its competing phases and elements may have used any of our builds. Put on one zero, their energies agreed within 0.13 meV per atom in nine of ten, but about one magnetic run in fifty ended in another state."}, "notes": ["A learned potential took the relaxation's first steps, and DFT finished it. No distortion of lower symmetry was looked for, except any that an order of spins or orbitals brings, so the crystal may be unstable against one.", "The values with spin–orbit coupling rest on a further run, with no atom moved. All the others leave it out. In our tests on six compounds, our DFT code and VASP differed by 0.01 eV per atom on average in the coupling's effect on the formation energy.", "The hull is built from a list of measured and predicted phases of these elements, in the same method. Most of those were relaxed by a learned potential and then loosely by DFT, which in a few left the potential's cell as it was.", "In our tests the cohesive energies of 22 transition metals missed by 0.4 eV per atom on average, and a compound carries its elements' errors in proportion.", "The states at the Fermi level are averaged over about 0.1 eV.", "A label such as Pt1 counts that element's sites, in the structure's order.", "The formation energy is relative to hcp Mg, fcc Pt and diamond Ge.", "Our list of phases has no other structure of this formula, so none was compared."], "values": {"formation_energy_eV_per_atom": -0.669, "energy_above_hull_meV_per_atom": 0, "cohesive_energy_eV_per_atom": 4.78, "band_gap_eV": 0.0, "states_at_fermi_level_per_eV_per_atom": 0.24, "unenhanced_sommerfeld_coefficient_mJ_per_K2_per_mol_of_atoms": 0.57, "density_g_per_cm3": 11.39, "volume_Å3_per_atom": 16.28, "magnetic_order": "none", "formation_energy_with_spin_orbit_eV_per_atom": -0.649, "band_gap_with_spin_orbit_eV": 0.0, "states_at_fermi_level_with_spin_orbit_per_eV_per_atom": 0.22, "dimensions_of_bonding": 3, "is_polar": false, "nearest_neighbours_Å": {"Pt–Ge": 2.56, "Mg–Pt": 2.9}, "neighbours": {"Mg": "6 Pt at 2.90 Å and 6 Ge at 2.95 Å [distorted cuboctahedron]", "Pt1": "6 Ge at 2.58 Å [octahedron]", "Pt2": "4 Ge at 2.56 Å, 4 Pt at 2.90 Å and 4 Mg at 2.90 Å", "Ge": "5 Pt (4 at 2.56 and 1 at 2.58 Å) and 4 Mg at 2.95 Å"}, "shortest_distances_of_other_pairs_Å": {"Ge–Ge": 3.06}, "lowest_mixture_of_other_formulas": [{"formula": "Pt2Ge3", "space_group": "Pnma", "share_of_atoms": 0.441, "formation_energy_eV_per_atom": -0.408, "structure_is_from": "the Materials Project"}, {"formula": "MgPt", "space_group": "P4/mmm", "share_of_atoms": 0.294, "formation_energy_eV_per_atom": -0.912, "structure_is_by_analogy": true}, {"formula": "MgPtGe", "space_group": "P-62c", "share_of_atoms": 0.265, "formation_energy_eV_per_atom": -0.65, "structure_is_from": "our own calculations"}], "energy_above_that_mixture_meV_per_atom": -49}, "structure": {"cell": {"a": 8.211}, "sites": [["Mg", "8c", 0.25, 0.25, 0.25], ["Pt", "2a", 0, 0, 0], ["Pt", "12d", 0.25, 0, 0.5], ["Ge", "12e", 0.3137, 0, 0]], "relaxed_in": "r²SCAN", "before_relaxation": {"source": "a guess, made by putting other elements into another crystal's structure, and relaxing or resizing it with learned potentials", "space_group": "Im-3m", "cell": {"a": 8.214}, "sites": [["Mg", "8c", 0.25, 0.25, 0.25], ["Pt", "2a", 0, 0, 0], ["Pt", "12d", 0.25, 0, 0.5], ["Ge", "12e", 0.313, 0, 0]]}}, "notes_on_the_results": {"notes": ["The relaxed crystal is itself among the listed phases, one built by analogy with a form of Mg₄Ir₇Ge₆.", "No lower state came from starting with parallel spins.", "Its electrons could fill whole bands, but these overlap the next by at least 0.75 eV."]}, "run_times": {"relaxation_and_ground_state": ["The learned potential PET-MAD, first guess at the structure, which DFT may not use (17 atoms): 8 s on 4 vCPUs (AMD EPYC).", "Our DFT code, r²SCAN single point, 5 runs (17 atoms): from 9 s (5×5×5 k-mesh, light settings) to 17 s (7×7×7 k-mesh) on 4 vCPUs (AMD EPYC), summing to 73 s.", "Our DFT code, r²SCAN relaxation (17 atoms, 6×6×6 k-mesh, 4 steps): 8 s on 16 vCPUs (AMD EPYC).", "Our DFT code, r²SCAN single point with band energies (17 atoms, 6×6×6 k-mesh, bands at 47 k-points): 10 s on 16 vCPUs (AMD EPYC).", "Our DFT code, r²SCAN single point with density of states (17 atoms, 4×4×4 k-mesh, 8×8×8 k-mesh for the density of states): 17 s on 4 vCPUs (AMD EPYC).", "Our DFT code, r²SCAN+SOC single point with density of states (17 atoms, 4×4×4 k-mesh, 8×8×8 k-mesh for the density of states): 18 s on 16 vCPUs (AMD EPYC).", "Together these used 16 vCPU-minutes."]}}